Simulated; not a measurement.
{"step": "AlH3F* → AlH3* + F*", "face": "Ru(0001)", "about": "Part of a network of reactions for the thermal atomic layer deposition of Ru on itself. The slab was cut from the crystal at rev-vdW-DF2's lattice (a = 2.711, c = 4.276 Å), and is 6.4 Å thick, with its lowest 50% of atoms held. In rev-vdW-DF2's tests of this slab with Cl, CO and an adatom, a finer k-mesh than the energies' moved an energy of adsorption by up to 0.01 eV (0.5%), a wider cell (where the site was the same) by 0.01 eV (0.6%), and more held layers by 0.07 eV (3.3%), where the percentages are of those energies' mean size.", "method": "Plane-wave PAW DFT in our DFT code. rev-vdW-DF2 made the structures and vibrations, from starts that learned potentials proposed, and r²SCAN+rVV10, optB88-vdW and RPBE are single points on those structures. optB88-vdW is close kin to rev-vdW-DF2, so their agreement shows little, and RPBE has no dispersion, so it binds large fragments too weakly. A star marks what is adsorbed. Each fragment is alone in its cell on a clean face, where a film that grows is crowded and rough. Energies are electronic, with no zero-point energy unless they say so. The slab is Ru64, with its lowest 32 atoms held, in a cell of 1.02 nm² by 22.5 Å, with a dipole correction. Its k-mesh is 2×2 shifted for structures and 3×3 shifted for energies, which are extrapolated from a Gaussian smearing of 0.2 eV. Each energy had a search for lower electronic states. rev-vdW-DF2's also tested for a magnet, and the other methods have spin only where it found one. Wavenumbers are with the slab held still, so by the reduced mass the stretch of a bond to one of its atoms is too low, by up to about half where that atom is much the lighter. Reactants and products are each at their lowest found, and apart, from runs that aren't among those timed here. Atoms count as bonded within 1.22 times the sum of their covalent radii plus 0.1 Å, and hollows of different stacking aren't told apart.", "search": "The learned potential PET-MAD began 18 scans and 40 guesses with the bonds half made, and refined the lowest, which it also tried at 24 other places. Another learned potential climbed from 32 copies of the lowest tops. DFT tried 4 of the lowest paths, and a lower one may exist. Moves between sites and conformers are taken to be faster than the step. One calculator jumped between all these structures, which is the likely cause of any warning on its trajectory's energy.", "known_errors": ["Against 15 barriers of small molecules on Ru, Rh, Ir and NiAl, derived from measurements (three are those of functionals that match molecular beams, one of them RPBE), the mean absolute error was 0.41 eV (46% of the mean size) in rev-vdW-DF2, 0.50 (55%) in r²SCAN+rVV10, 0.35 (39%) in optB88-vdW and 0.16 (18%) in RPBE. On average rev-vdW-DF2 put the 7 from the gas 0.56 eV (77%) too low, the 5 splittings on the surface 0.29 eV (31%) too low and the 3 recombinations 0.28 eV (22%) too high. In rev-vdW-DF2, 29 differences between them of over 0.2 eV (0.87 on average) were 58% off, and 86% had the right sign. So rev-vdW-DF2 missed our pass mark (0.2 eV and 25%, with differences under 50% off and 85% right in sign). RPBE met it. Trends between faces are barely tested. No measured case had a halogen, a precursor or a large ligand, or was on Mo or a silicide.", "In all 26 whole reactions that were checked against tabulated enthalpies (of metal halides, carbonyls and RuO₄), all four methods put the way from the gaseous precursor to the film too far uphill, by a mean 1.6 to 1.9 eV a molecule (47% to 57% of the mean size). Their spread doesn't show this error, and how it's shared among the steps is unknown.", "A random 162 steps were searched again on PET-MAD alone, about three times as hard and from another seed. In rev-vdW-DF2 its top was over 0.1 eV lower (about 14% of a typical barrier) in 24, and that much higher in 11. Only 10 of the lower ones were converged saddles that lead to the products, and those were at most 0.5 eV lower.", "As a test of the program alone, VASP made r²SCAN+rVV10 single points on the same structures for 1099 steps of smaller fragments without spin. Its barriers differed from our DFT code's by a mean 0.004 eV (0.6% of their mean size), and by at most 0.03."], "outcome": "The top is a saddle that was converged on DFT's forces, with a negative curvature along its mode. DFT relaxations from its two sides gave the structures before and after it. Those could stop at 0.05 eV/Å, so either may be a shelf and no true minimum.", "top_above_the_reactants_eV": {"rev-vdW-DF2": 2.01, "r²SCAN+rVV10": 2.12, "optB88-vdW": 1.97, "RPBE": 2.16, "range": "0.19 eV, 9% of their mean size (0.15 eV without RPBE)"}, "reaction_energy_eV": {"rev-vdW-DF2": 1.87, "r²SCAN+rVV10": 1.95, "optB88-vdW": 1.83, "RPBE": 2.0, "range": "0.17 eV, 9% of their mean size (0.12 eV without RPBE)", "signs": "agree"}, "rates": {"about": "By transition-state theory, at kT/h over the highest in free energy of the top and the two sides, with no tunnelling, diffusion or count of equivalent paths. Where two fragments meet, a constant is per site, and is to be multiplied by both coverages. The adsorbate's atoms vibrate harmonically on a rigid slab, with imaginary modes and those under 50 cm⁻¹ raised to that, which understates the entropy of what is loosely bound.", "°C": [200, 300, 400], "forward": {"rev-vdW-DF2_zero_point_change_to_the_top_eV": -0.05, "rev-vdW-DF2_prefactor_over_the_top_at_300_°C_per_s": "5.7e+12", "log10_rate_constant_per_s": {"rev-vdW-DF2": [-8.3, -4.5, -1.9], "r²SCAN+rVV10": [-9.4, -5.5, -2.7], "optB88-vdW": [-7.8, -4.2, -1.6], "RPBE": [-9.8, -5.8, -3.0], "range": [2.0, 1.6, 1.4], "range_without_RPBE": [1.6, 1.3, 1.1]}}, "backward": {"rev-vdW-DF2_zero_point_change_to_the_top_eV": -0.01, "rev-vdW-DF2_prefactor_over_the_top_at_300_°C_per_s": "4.5e+12", "log10_rate_constant_per_s": {"rev-vdW-DF2": [11.2, 11.5, 11.7], "r²SCAN+rVV10": [10.9, 11.3, 11.5], "optB88-vdW": [11.3, 11.6, 11.7], "RPBE": [11.0, 11.3, 11.5], "range": [0.4, 0.3, 0.2], "range_without_RPBE": [0.4, 0.3, 0.2]}}}, "in_rev-vdW-DF2": {"apart": {"AlH3F*": "Al to 3 Ru; H to 1 Ru (×3)", "AlH3*": "Al to 3 Ru; H to 1 Ru (×2)", "F*": "F to 3 Ru"}, "along_the_path": {"before": {"eV_against_the_top_on_the_structures_mesh": -0.95, "parting_Al1–F2_Å": 1.76, "bonded": "Al to 3 Ru; F to 1 Ru; H to 1 Ru (×2)"}, "top": {"eV_against_the_top_on_the_structures_mesh": 0.0, "parting_Al1–F2_Å": 2.69, "bonded": "Al to 3 Ru; F to 2 Ru; H to 1 Ru (×2)"}, "after": {"eV_against_the_top_on_the_structures_mesh": -0.01, "parting_Al1–F2_Å": 2.93, "bonded": "Al to 3 Ru; F to 3 Ru; H to 1 Ru (×2)"}}, "at_the_top": {"bonds_to_the_slab_Å": {"Al1–Ru(s)": [2.52, 2.55, 2.66], "F2–Ru(s)": [2.23, 2.3], "H3–Ru(s)": [1.69], "H5–Ru(s)": [1.69]}, "own_bonds_Å": {"Al1–H3": 1.93, "Al1–H4": 1.58, "Al1–H5": 1.88}, "bader_charge_e": -0.11, "bader_charges_e": {"Al1": 2.03, "F2": -0.67, "H3": -0.38, "H4": -0.67, "H5": -0.41}, "work_function_eV": {"clean": 5.3, "with_it": 5.33}, "d_band_centre_of_the_bonded_atoms_when_clean_eV": -1.46, "largest_move_of_a_slab_atom_Å": 0.08, "wavenumbers_cm-1": "76i 111 116 159 301 326 330 355 444 503 733 852 1677 1698 1919", "structure_Å": "Al1 0.00 0.00 2.04; F2 2.67 -0.01 1.72; H3 -1.68 0.87 1.70; H4 0.17 0.15 3.60; H5 0.14 -1.85 1.72; Ru(s) 0.09 -1.58 0.05; Ru(s) -1.30 0.83 0.05; Ru(s) 1.50 0.83 0.01; Ru(s) 2.83 -1.53 0.00"}}, "run_times": ["a search for a fragment's poses with the learned potential PET-MAD (69 atoms): 134 s on 16 vCPUs (AMD EPYC).", "a search for a step's saddles with the learned potential PET-MAD (69 atoms): 1,044 s on 16 vCPUs (AMD EPYC).", "rev-vdW-DF2 search for a saddle and its ends in our DFT code, with the learned potential PET-MAD choosing the steps, 2 runs (69 atoms): 545 to 769 s each on 16 vCPUs (Intel Xeon).", "rev-vdW-DF2 relaxation of a slab in our DFT code (64 atoms): 29 s on 16 vCPUs (AMD EPYC).", "rev-vdW-DF2 single point on a slab in our DFT code, with a search for lower electronic states, 3 runs (64 to 69 atoms): 16 to 358 s each on 16 vCPUs (AMD EPYC, Intel Xeon).", "r²SCAN+rVV10 single point on a slab in our DFT code, with a search for lower electronic states, 2 runs (64 to 69 atoms): 115 to 130 s each on 16 vCPUs (AMD EPYC).", "optB88-vdW single point on a slab in our DFT code, with a search for lower electronic states, 2 runs (64 to 69 atoms): 32 to 51 s each on 16 vCPUs (AMD EPYC).", "RPBE single point on a slab in our DFT code, with a search for lower electronic states, 2 runs (64 to 69 atoms): 24 to 119 s each on 16 vCPUs (AMD EPYC, Intel Xeon).", "searches for saddles and their ends with a learned potential, and not DFT (69 atoms): 19 s on one shared H100.", "rev-vdW-DF2 force constants of an adsorbate by finite differences in our DFT code (69 atoms): 531 s on 16 vCPUs (AMD EPYC)."]}